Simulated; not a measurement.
{"formula": "LuAuSi", "space_group": "P-6m2", "property": "surface energy and work function", "of": {"face": "(1 0 -1 0)", "terminations": ["half a plane of Lu, with Au at 1.24 Å beneath it as cut", "half a plane of Lu, with Si at 1.24 Å beneath it as cut"]}, "method": {"name": "r²SCAN on a slab", "program": "dft", "known_error": "In our r²SCAN tests, work functions were 0.2 eV too low on average and up to 0.7 (37 faces of 16 crystals), and five elements' mean surface energies within 21% of measurement; compounds' are untested."}, "notes": ["The surface stress is rough: in our test on one face of a metal, it went from 0.8 to 1.9 N/m with the mesh and the thickness.", "The cut leaves half of one plane on each side, and a face that ends in a whole plane can have very different values.", "The cut breaks 19.5 Lu–Au (2.93 to 3.19 Å), 19.5 Lu–Si (2.90 to 3.22 Å), 6.5 Au–Si (2.52 Å) and 6.5 Lu–Lu (3.59 Å) bonds per nm², for the two new faces together.", "The slab's two sides differ, so its energy and stress are their means, and any pair of numbers is in the order of the terminations.", "The slab is bare and stoichiometric. A learned potential (PET-OMat) chose its cut and starting positions, from which r²SCAN relaxed it, with its middle held. A reconstruction may have been missed, and no other thickness was tried.", "The values leave out spin–orbit coupling."], "structure": {"cell": {"a": 4.282, "c": 7.175}, "sites": [["Lu", "1a", 0, 0, 0], ["Lu", "1b", 0, 0, 0.5], ["Au", "2h", "1/3", "2/3", 0.2181], ["Si", "2i", "2/3", "1/3", 0.2882]], "relaxed_in": "r²SCAN", "starting_structure": "a measured one from the Crystallography Open Database", "slab": {"atoms": 24, "thickness_A": 14.8, "surface_cell": {"a": 4.28, "b": 7.18, "gamma": 90.0}}}, "values": {"mean_surface_energy_J_per_m2": 1.69, "work_function_eV": [2.7, 2.88], "mean_tensile_surface_stress_averaged_over_directions_N_per_m": -0.3, "outer_atoms_move_out_from_slab_middle_A": [{"Lu": -0.34}, {"Lu": -0.35}]}, "ground_state": {"method": "r²SCAN", "program": "dft", "energy_above_hull_meV_per_atom": 0, "magnetic_order": "none"}, "notes_on_the_results": {"notes": ["Another cut of this face gives 1.69 J/m², as the mean of its two sides."]}, "run_times": {"this_property": ["The learned potential PET-OMat, first guess at the structure, which DFT may not use (6 atoms): 7 s on 4 vCPUs (AMD EPYC).", "The learned potential PET-OMat, screening and relaxations of candidate slabs, 3 runs (at most 112 atoms): from 33 s (1 face) to 3.7 min (12 faces) on 16 vCPUs (AMD EPYC), summing to 5.2 min.", "r²SCAN relaxation in a fixed cell, 5 runs (cell with vacuum): from 17 s (12 atoms, 81 k-points, 5 steps) to 81 s (24 atoms, 54 k-points, 7 steps) on 16 vCPUs, summing to 4.8 min.", "r²SCAN single point, 5 runs: from 42 s (12 atoms, 1,040 k-points) to 77 s (30 atoms, 78 k-points, cell with vacuum) on 16 vCPUs (AMD EPYC), summing to 5.1 min.", "r²SCAN single point, 4 runs: from 22 s (6 atoms, 1,690 k-points) to 83 s (6 atoms, 1,872 k-points) on 4 vCPUs (AMD EPYC), summing to 3.7 min.", "Together these used 4.3 vCPU-hours.", "These runs were for 5 cuts of its faces together."]}}